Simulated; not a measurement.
{"material": "V on GaSb(001)", "family": "semiconductors under one contact", "design": {"semiconductor": "GaSb", "face": "(001)", "contact": "V"}, "name": "V on GaSb(001)", "semiconductor": "GaSb", "semiconductor_face": "(001)", "contact": "V", "contact_structure": "bcc", "contact_space_group": "Im-3m", "spin": "none, so any magnetic order is left out", "terminating_element": null, "segregated_element": null, "method": "Periodic cells of alternating semiconductor and contact, each with two interfaces and its own orientation of the contact, which takes the strain. The learned potential PET-MAD chose each cell's endings and arrangement. Our DFT code then relaxed all but the semiconductor's middle in r²SCAN (PAW, 480 eV). A barrier joins r²SCAN's Fermi level to the bulk's HSE06 band edges through the electrostatic potential in that middle, with spin–orbit coupling in the valence edge. It and the interface energy are means of the cell's two interfaces. The interface energy is against the bulk semiconductor and the strained contact, whose strain energy is the learned potential's, at the chemical potentials given, and against the pure element for any added atoms. A relaxation has settled once its forces are under 0.12 eV/Å and the next step promises under 0.03 eV, or once they are under 0.35 eV/Å and two steps have gained under 0.03 eV.", "check_against_measurements": {"summary": "The calculated electron barriers were compared with 84 published values, for cleanly laid metals and a few silicides on 16 semiconductors, and their difference between two semiconductors under one contact was 0.42 eV off (root mean square), or 0.38 eV without two partly finished cases. Diamond, SiC, GaN and ZnO were then set aside, as their barriers had been 0.6 to 1.2 eV off in separate checks of changing the contact, and on the other eleven it was 0.30 eV off, against 0.58 eV for predicting none, with barriers that were 0.16 eV too low on average, and nearly 0.4 eV on ZnS, ZnTe and CdTe. The difference between two contacts on one III–V crystal was worse than predicting none, and so was that between two nitrides or other such compounds on Si or Ge. On Ge, counting a later comparison, six of the seven contacts that were calculated under 0.35 eV measure 0.49 to 0.60. The ordered alloys, InAs, GaSb, AlSb, AlP, BP, BAs, BeTe, CdSe, the polar faces of CdS, compound contacts on any of these but Si and Ge, hole barriers, interface energies and the effect of changing the face are unchecked.", "properties": {"electron barrier": {"bar": "missed, with an error in a change of 0.42 eV, against a bar of 0.40 and 1.50 for predicting no change, once two partly finished cases are counted", "least_change_taken_as_resolved": "0.45 eV"}}, "failed": {"a barrier's change between two contacts on one III–V crystal": "an error in a change of 0.22 eV, against a bar of 0.40 and 0.17 for predicting no change", "a barrier's change between two nitrides or other such compounds on Si or Ge": "an error in a change of 0.36 eV, against a bar of 0.40 and 0.26 for predicting no change"}}, "notes": ["every interface is clean and at 0 K; the search lets the outer 3 to 4 Å of each crystal mix, which for a reactive metal can take up most or all of the contact, as that may be only 11 Å thick", "the search is short and can miss the lowest arrangement, and the barriers have no image lowering or band bending", "the k-mesh is shifted to leave out the zone's centre, so states at a band's very edge aren't sampled; a negative barrier means that the Fermi level lies in the band, and its size is rough", "VASP supplied the band edges' small steps from the k-mesh to the true extrema, and the spin–orbit shift"], "caution": "Some of these results are doubtful; see the notes after them.", "electron_barrier_eV": 0.47, "hole_barrier_eV": 0.07, "hse06_band_gap_eV": 0.54, "interface_energy_J_per_m2": 0.67, "values_are": "means over the cells", "cells_without_a_result": 0, "barrier_standard_error_eV": 0.08, "barrier_standard_error_is": "from these cells' scatter", "chemical_potentials_against_the_elements_eV": {"Ga": -0.23, "Sb": -0.23, "V": 0.0}, "cells": [{"contact_face": "(100)", "contact_strains_percent": [2.8, 2.8], "area_angstrom2": 37.6, "formula": "Ga18Sb18V35", "electron_barrier_eV": 0.31, "hole_barrier_eV": 0.23, "interface_energy_J_per_m2": 0.52, "rough_electron_barriers_at_the_semiconductors_upper_and_lower_faces_from_the_field_in_its_middle_eV": [0.21, 0.4], "k_mesh": [4, 4, 1], "largest_force_eV_per_angstrom": 0.064, "relaxation_settled": true, "thickest_mixed_layer_angstrom": 0.1, "contact_atoms": 35, "contact_atoms_over_3.6_angstrom_from_the_semiconductors": 19, "structure_from_the_learned_potential": {"lattice_angstrom": [[4.336, 4.336, 0.0], [-4.336, 4.336, 0.0], [-2.138, 2.2, 38.546]], "species": ["V", "V", "V", "V", "V", "V", "V", "V", "V", "V", "V", "V", "Ga", "Ga", "Sb", "Sb", "Sb", "Sb", "Ga", "Ga", "Sb", "Sb", "Ga", "Ga", "Sb", "Sb", "Ga", "Ga", "Sb", "Sb", "Ga", "Ga", "Sb", "Sb", "Ga", "Ga", "Sb", "Sb", "Ga", "Ga", "Sb", "Sb", "Ga", "Sb", "Sb", "Ga", "Ga", "V", "V", "V", "Ga", "V", "V", "V", "V", "V", "V", "V", "V", "V", "V", "V", "V", "V", "V", "V", "V", "V", "V", "V", "V"], "cartesian_positions_angstrom": [[-0.004, 8.648, -16.986], [2.164, 6.479, -16.983], [-2.172, 6.479, -16.983], [-0.004, 4.312, -16.985], [0.006, 2.154, -15.483], [-0.006, 6.489, -15.483], [-2.168, 4.318, -15.48], [2.168, 4.326, -15.48], [-2.166, 2.165, -14.178], [-2.166, 6.5, -14.166], [-4.334, 4.329, -14.157], [0.002, 4.33, -14.154], [2.171, 4.348, -12.627], [-2.167, 4.319, -12.625], [-0.04, 6.501, -12.42], [0.04, 2.162, -12.422], [2.167, 4.998, -9.921], [-2.168, 3.682, -9.919], [-0.0, 4.337, -8.487], [-4.338, 4.338, -8.484], [0.056, 2.17, -6.917], [-0.055, 6.505, -6.919], [-2.168, 2.168, -5.366], [2.168, 2.168, -5.366], [-2.168, 4.336, -3.833], [2.168, 4.336, -3.833], [0.0, 0.0, -2.3], [0.0, 4.336, -2.3], [0.0, 2.168, -0.766], [0.0, 6.504, -0.766], [-2.168, 2.168, 0.766], [2.168, 2.168, 0.766], [-2.168, 4.336, 2.3], [2.168, 4.336, 2.3], [0.0, 0.0, 3.833], [0.0, 4.336, 3.833], [0.0, 2.168, 5.366], [0.0, 6.504, 5.366], [-2.167, 2.167, 6.926], [2.169, 2.161, 6.906], [-2.506, 4.344, 8.446], [2.474, 4.32, 8.447], [-0.016, 4.334, 9.333], [0.029, 2.068, 11.036], [-0.002, 6.6, 11.036], [2.247, 4.336, 11.296], [-2.203, 4.333, 11.314], [0.02, 4.336, 12.679], [-2.155, 6.504, 12.785], [-4.319, 4.333, 12.857], [-2.155, 2.165, 12.966], [-0.05, 6.484, 14.175], [2.179, 4.262, 14.182], [0.08, 2.182, 14.174], [-2.147, 4.403, 14.185], [0.018, 4.33, 15.633], [-4.319, 4.33, 15.668], [-2.151, 2.164, 15.667], [-2.15, 6.499, 15.695], [2.186, 4.341, 17.146], [0.033, 6.494, 17.147], [0.007, 2.166, 17.146], [-2.146, 4.318, 17.146], [0.022, 4.332, 18.615], [-2.146, 6.5, 18.625], [-2.146, 2.164, 18.621], [-4.314, 4.332, 18.615], [-2.144, 4.336, 20.071], [0.024, 2.168, 20.075], [0.024, 6.505, 20.075], [2.192, 4.336, 20.072]]}, "structure_relaxed_in_r2scan": {"lattice_angstrom": [[4.336, 4.336, 0.0], [-4.336, 4.336, 0.0], [-2.158, 2.988, 38.198]], "species": ["V", "V", "V", "V", "V", "V", "V", "V", "V", "V", "V", "V", "Ga", "Ga", "Sb", "Sb", "Sb", "Sb", "Ga", "Ga", "Sb", "Sb", "Ga", "Ga", "Sb", "Sb", "Ga", "Ga", "Sb", "Sb", "Ga", "Ga", "Sb", "Sb", "Ga", "Ga", "Sb", "Sb", "Ga", "Ga", "Sb", "Sb", "Ga", "Sb", "Sb", "Ga", "Ga", "V", "V", "V", "Ga", "V", "V", "V", "V", "V", "V", "V", "V", "V", "V", "V", "V", "V", "V", "V", "V", "V", "V", "V", "V"], "cartesian_positions_angstrom": [[-0.001, 8.528, -16.858], [2.17, 6.356, -16.851], [-2.175, 6.356, -16.862], [-0.0, 4.193, -16.858], [0.002, 2.104, -15.401], [-0.005, 6.442, -15.402], [-2.171, 4.273, -15.378], [2.166, 4.277, -15.388], [-2.175, 2.197, -14.162], [-2.168, 6.531, -14.177], [-4.34, 4.356, -14.148], [-0.005, 4.362, -14.152], [2.161, 4.375, -12.507], [-2.169, 4.336, -12.5], [-0.069, 6.516, -12.305], [0.062, 2.181, -12.316], [2.168, 5.015, -9.854], [-2.168, 3.688, -9.849], [0.001, 4.35, -8.438], [-4.337, 4.349, -8.438], [0.058, 2.179, -6.884], [-0.059, 6.515, -6.884], [-2.168, 2.168, -5.366], [2.168, 2.168, -5.366], [-2.168, 4.336, -3.833], [2.168, 4.336, -3.833], [0.0, 0.0, -2.3], [0.0, 4.336, -2.3], [0.0, 2.168, -0.766], [0.0, 6.504, -0.766], [-2.168, 2.168, 0.766], [2.168, 2.168, 0.766], [-2.168, 4.336, 2.3], [2.168, 4.336, 2.3], [0.0, 0.0, 3.833], [0.0, 4.336, 3.833], [0.0, 2.168, 5.366], [0.0, 6.504, 5.366], [-2.166, 2.144, 6.905], [2.169, 2.126, 6.882], [-2.57, 4.312, 8.415], [2.459, 4.282, 8.422], [-0.054, 4.325, 9.117], [0.074, 2.071, 10.963], [-0.029, 6.471, 10.982], [2.26, 4.234, 11.207], [-2.189, 4.276, 11.212], [0.031, 4.264, 12.78], [-2.142, 6.418, 12.88], [-4.296, 4.266, 12.866], [-2.139, 2.073, 12.876], [-0.02, 6.408, 14.132], [2.194, 4.189, 14.139], [0.072, 2.099, 14.145], [-2.141, 4.309, 14.113], [0.031, 4.293, 15.532], [-4.311, 4.3, 15.545], [-2.143, 2.116, 15.642], [-2.141, 6.458, 15.624], [2.189, 4.459, 17.029], [0.044, 6.593, 17.028], [0.002, 2.261, 17.027], [-2.142, 4.424, 17.024], [0.009, 4.628, 18.464], [-2.152, 6.806, 18.464], [-2.152, 2.465, 18.468], [-4.315, 4.628, 18.469], [-2.159, 4.826, 19.883], [0.008, 2.686, 19.878], [0.016, 7.023, 19.876], [2.179, 4.819, 19.883]]}}, {"contact_face": "(110)", "contact_strains_percent": [2.8, -3.1], "area_angstrom2": 75.2, "formula": "Ga34Sb33V76", "electron_barrier_eV": 0.49, "hole_barrier_eV": 0.05, "interface_energy_J_per_m2": 0.52, "rough_electron_barriers_at_the_semiconductors_upper_and_lower_faces_from_the_field_in_its_middle_eV": [0.54, 0.43], "k_mesh": [4, 4, 1], "largest_force_eV_per_angstrom": 0.07, "relaxation_settled": true, "thickest_mixed_layer_angstrom": 0.4, "contact_atoms": 76, "contact_atoms_over_3.6_angstrom_from_the_semiconductors": 39, "structure_from_the_learned_potential": {"lattice_angstrom": [[8.672, 0.0, 0.0], [0.0, 8.672, 0.0], [-0.128, -0.085, 37.886]], "species": ["V", "V", "V", "V", "V", "V", "V", "V", "V", "V", "V", "V", "Ga", "Ga", "V", "V", "V", "V", "Ga", "Ga", "V", "Ga", "V", "V", "Sb", "Sb", "Sb", "Sb", "Ga", "Ga", "Ga", "Ga", "Sb", "Sb", "Sb", "Sb", "Ga", "Ga", "Ga", "Ga", "Sb", "Sb", "Sb", "Sb", "Ga", "Ga", "Ga", "Ga", "Sb", "Sb", "Sb", "Sb", "Ga", "Ga", "Ga", "Ga", "Sb", "Sb", "Sb", "Sb", "Ga", "Ga", "Ga", "Ga", "Sb", "Sb", "Sb", "Sb", "Ga", "Ga", "Ga", "Ga", "Sb", "Sb", "Sb", "Sb", "Ga", "Ga", "Ga", "Sb", "Sb", "Ga", "Ga", "V", "V", "V", "Sb", "V", "V", "Sb", "V", "Sb", "V", "V", "V", "V", "V", "V", "V", "V", "V", "V", "V", "V", "V", "V", "V", "V", "V", "V", "V", "V", "V", "V", "V", "V", "V", "V", "V", "V", "V", "V", "V", "V", "V", "V", "V", "V", "V", "V", "V", "V", "V", "V", "V", "V", "V", "V", "V", "V", "V", "V", "V"], "cartesian_positions_angstrom": [[0.004, 2.098, -14.664], [0.005, 7.852, -14.658], [0.006, 4.995, -14.645], [4.342, 4.985, -14.531], [4.341, 1.987, -14.462], [2.171, 6.42, -14.494], [6.512, 6.42, -14.494], [4.341, 7.906, -14.451], [6.507, 3.527, -14.372], [2.175, 3.527, -14.373], [6.517, 0.64, -14.351], [2.162, 0.641, -14.351], [0.007, 3.544, -12.503], [8.679, 0.645, -12.5], [6.492, 5.07, -12.435], [2.196, 5.069, -12.438], [2.186, 7.818, -12.384], [6.497, 7.817, -12.383], [4.342, 3.459, -12.383], [8.681, 6.427, -12.379], [4.341, 0.622, -12.189], [4.344, 6.483, -12.185], [2.189, 2.085, -12.191], [6.493, 2.083, -12.191], [2.207, 0.386, -10.018], [6.46, 0.381, -10.016], [2.153, 3.985, -10.007], [6.513, 3.978, -10.006], [-0.002, 0.078, -8.457], [4.333, 4.258, -8.468], [-0.002, 4.262, -8.448], [4.334, 0.084, -8.42], [4.337, 6.496, -6.98], [4.336, 2.185, -6.832], [0.001, 6.502, -6.981], [0.0, 2.172, -6.837], [6.504, 2.168, -5.366], [6.504, 6.504, -5.366], [2.168, 2.168, -5.366], [2.168, 6.504, -5.366], [6.504, 4.336, -3.833], [6.504, 8.672, -3.833], [2.168, 4.336, -3.833], [2.168, 8.672, -3.833], [0.0, 0.0, -2.3], [0.0, 4.336, -2.3], [4.336, 0.0, -2.3], [4.336, 4.336, -2.3], [0.0, 2.168, -0.766], [0.0, 6.504, -0.766], [4.336, 2.168, -0.766], [4.336, 6.504, -0.766], [2.168, 6.504, 0.766], [2.168, 2.168, 0.766], [6.504, 6.504, 0.766], [6.504, 2.168, 0.766], [2.168, 8.672, 2.3], [2.168, 4.336, 2.3], [6.504, 8.672, 2.3], [6.504, 4.336, 2.3], [4.336, 4.336, 3.833], [4.336, 0.0, 3.833], [0.0, 4.336, 3.833], [0.0, 0.0, 3.833], [4.336, 6.504, 5.366], [4.336, 2.168, 5.366], [0.0, 6.504, 5.366], [0.0, 2.168, 5.366], [6.507, 2.251, 6.977], [6.501, 6.446, 6.861], [2.173, 2.218, 6.985], [2.148, 6.416, 6.847], [2.611, 8.531, 8.279], [6.563, 8.565, 8.393], [6.436, 4.455, 8.55], [2.087, 4.46, 8.555], [4.263, 5.037, 10.147], [8.557, 5.026, 10.174], [4.716, 7.892, 10.242], [0.263, 2.113, 10.373], [3.853, 2.114, 10.432], [7.957, 7.759, 10.466], [1.911, -0.114, 10.786], [4.187, 6.526, 12.453], [8.574, 6.466, 12.536], [4.067, 0.432, 12.627], [6.377, 5.03, 12.666], [2.037, 2.01, 12.637], [8.531, 3.439, 12.633], [2.054, 4.897, 12.707], [8.662, 0.464, 12.671], [6.369, 1.817, 12.698], [4.233, 3.46, 12.67], [6.373, 7.772, 12.771], [2.036, 7.692, 13.048], [4.223, 4.881, 14.81], [8.532, 4.878, 14.811], [4.217, 1.986, 14.819], [8.531, 1.988, 14.822], [2.039, 0.564, 14.891], [4.209, 7.764, 14.898], [8.541, 7.764, 14.91], [2.048, 3.358, 14.922], [6.378, 6.39, 14.953], [6.371, 3.447, 14.954], [6.372, 0.477, 14.992], [2.041, 6.322, 15.047], [4.217, 3.423, 16.976], [8.534, 3.425, 16.969], [6.373, 4.874, 17.0], [4.204, 6.301, 17.02], [2.041, 4.857, 17.0], [8.546, 6.301, 17.024], [6.372, 7.764, 17.059], [4.204, 0.547, 17.032], [2.041, 7.778, 17.067], [8.545, 0.547, 17.034], [6.373, 1.973, 17.031], [2.04, 1.971, 17.027], [4.208, 4.858, 19.157], [8.544, 4.856, 19.156], [6.368, 6.307, 19.134], [4.206, 7.762, 19.184], [2.049, 6.307, 19.147], [8.546, 7.767, 19.17], [6.369, 0.542, 19.161], [4.209, 1.986, 19.19], [2.048, 0.541, 19.152], [8.544, 1.986, 19.173], [6.366, 3.422, 19.14], [2.05, 3.424, 19.142], [4.21, 6.324, 21.286], [8.545, 6.324, 21.237], [6.363, 7.772, 21.311], [4.209, 0.536, 21.336], [2.058, 7.773, 21.312], [8.545, 0.546, 21.282], [6.362, 1.99, 21.351], [4.21, 3.418, 21.327], [2.058, 1.99, 21.35], [8.545, 3.436, 21.28], [6.348, 4.866, 21.306], [2.072, 4.866, 21.304]]}, "structure_relaxed_in_r2scan": {"lattice_angstrom": [[8.672, 0.0, 0.0], [0.0, 8.672, 0.0], [-0.127, -0.076, 37.737]], "species": ["V", "V", "V", "V", "V", "V", "V", "V", "V", "V", "V", "V", "Ga", "Ga", "V", "V", "V", "V", "Ga", "Ga", "V", "Ga", "V", "V", "Sb", "Sb", "Sb", "Sb", "Ga", "Ga", "Ga", "Ga", "Sb", "Sb", "Sb", "Sb", "Ga", "Ga", "Ga", "Ga", "Sb", "Sb", "Sb", "Sb", "Ga", "Ga", "Ga", "Ga", "Sb", "Sb", "Sb", "Sb", "Ga", "Ga", "Ga", "Ga", "Sb", "Sb", "Sb", "Sb", "Ga", "Ga", "Ga", "Ga", "Sb", "Sb", "Sb", "Sb", "Ga", "Ga", "Ga", "Ga", "Sb", "Sb", "Sb", "Sb", "Ga", "Ga", "Ga", "Sb", "Sb", "Ga", "Ga", "V", "V", "V", "Sb", "V", "V", "Sb", "V", "Sb", "V", "V", "V", "V", "V", "V", "V", "V", "V", "V", "V", "V", "V", "V", "V", "V", "V", "V", "V", "V", "V", "V", "V", "V", "V", "V", "V", "V", "V", "V", "V", "V", "V", "V", "V", "V", "V", "V", "V", "V", "V", "V", "V", "V", "V", "V", "V", "V", "V", "V", "V"], "cartesian_positions_angstrom": [[0.003, 2.075, -14.595], [0.003, 7.861, -14.644], [0.003, 4.978, -14.633], [4.339, 5.002, -14.505], [4.339, 1.937, -14.409], [2.157, 6.417, -14.455], [6.522, 6.413, -14.461], [4.34, 7.92, -14.38], [6.489, 3.516, -14.35], [2.19, 3.517, -14.353], [6.512, 0.628, -14.317], [2.167, 0.631, -14.319], [0.002, 3.547, -12.482], [8.676, 0.599, -12.465], [6.487, 5.098, -12.451], [2.19, 5.095, -12.455], [2.191, 7.749, -12.33], [6.488, 7.751, -12.333], [4.339, 3.477, -12.379], [8.674, 6.421, -12.384], [4.338, 0.583, -12.121], [4.338, 6.462, -12.1], [2.187, 2.079, -12.213], [6.49, 2.078, -12.213], [2.207, 0.446, -10.025], [6.464, 0.44, -10.025], [2.158, 4.016, -10.046], [6.514, 4.011, -10.046], [-0.0, 0.037, -8.473], [4.336, 4.274, -8.493], [-0.0, 4.257, -8.469], [4.336, 0.091, -8.419], [4.336, 6.498, -6.981], [4.336, 2.203, -6.844], [-0.0, 6.484, -6.972], [-0.0, 2.158, -6.861], [6.504, 2.168, -5.366], [6.504, 6.504, -5.366], [2.168, 2.168, -5.366], [2.168, 6.504, -5.366], [6.504, 4.336, -3.833], [6.504, 8.672, -3.833], [2.168, 4.336, -3.833], [2.168, 8.672, -3.833], [0.0, 0.0, -2.3], [0.0, 4.336, -2.3], [4.336, 0.0, -2.3], [4.336, 4.336, -2.3], [0.0, 2.168, -0.766], [0.0, 6.504, -0.766], [4.336, 2.168, -0.766], [4.336, 6.504, -0.766], [2.168, 6.504, 0.766], [2.168, 2.168, 0.766], [6.504, 6.504, 0.766], [6.504, 2.168, 0.766], [2.168, 8.672, 2.3], [2.168, 4.336, 2.3], [6.504, 8.672, 2.3], [6.504, 4.336, 2.3], [4.336, 4.336, 3.833], [4.336, 0.0, 3.833], [0.0, 4.336, 3.833], [0.0, 0.0, 3.833], [4.336, 6.504, 5.366], [4.336, 2.168, 5.366], [0.0, 6.504, 5.366], [0.0, 2.168, 5.366], [6.506, 2.224, 6.989], [6.5, 6.422, 6.852], [2.174, 2.22, 6.997], [2.152, 6.424, 6.846], [2.55, 8.542, 8.319], [6.569, 8.536, 8.398], [6.445, 4.435, 8.558], [2.103, 4.468, 8.567], [4.29, 5.017, 10.163], [8.558, 5.017, 10.186], [4.726, 7.912, 10.272], [0.29, 2.119, 10.482], [3.857, 2.123, 10.527], [7.983, 7.808, 10.467], [1.937, -0.109, 10.846], [4.196, 6.531, 12.464], [8.591, 6.483, 12.534], [4.1, 0.403, 12.693], [6.389, 5.062, 12.665], [2.042, 2.027, 12.707], [8.531, 3.466, 12.735], [2.064, 4.902, 12.727], [8.654, 0.438, 12.727], [6.378, 1.82, 12.737], [4.258, 3.48, 12.758], [6.381, 7.772, 12.796], [2.041, 7.709, 13.132], [4.238, 4.893, 14.836], [8.536, 4.889, 14.852], [4.233, 1.985, 14.876], [8.535, 1.993, 14.894], [2.041, 0.564, 14.946], [4.226, 7.78, 14.911], [8.528, 7.793, 14.929], [2.061, 3.372, 14.97], [6.385, 6.414, 14.98], [6.381, 3.477, 14.998], [6.378, 0.47, 15.042], [2.043, 6.323, 15.11], [4.229, 3.423, 16.972], [8.544, 3.441, 16.978], [6.377, 4.883, 17.009], [4.215, 6.304, 17.007], [2.059, 4.856, 17.014], [8.547, 6.297, 17.022], [6.364, 7.765, 17.05], [4.226, 0.554, 17.042], [2.055, 7.78, 17.076], [8.533, 0.566, 17.061], [6.374, 2.0, 17.051], [2.054, 1.98, 17.012], [4.223, 4.864, 19.111], [8.544, 4.86, 19.11], [6.35, 6.31, 19.083], [4.21, 7.745, 19.153], [2.076, 6.303, 19.104], [8.547, 7.754, 19.114], [6.353, 0.544, 19.116], [4.216, 1.998, 19.152], [2.072, 0.545, 19.094], [8.555, 2.0, 19.127], [6.354, 3.416, 19.104], [2.08, 3.423, 19.102], [4.218, 6.33, 21.217], [8.544, 6.325, 21.145], [6.365, 7.782, 21.245], [4.212, 0.532, 21.257], [2.057, 7.79, 21.243], [8.549, 0.544, 21.195], [6.359, 1.991, 21.288], [4.209, 3.411, 21.243], [2.065, 1.992, 21.279], [8.554, 3.426, 21.192], [6.343, 4.845, 21.248], [2.084, 4.844, 21.246]]}}, {"contact_face": "(310)", "contact_strains_percent": [2.8, -2.5], "area_angstrom2": 56.4, "formula": "Ga27Sb25V53", "electron_barrier_eV": 0.68, "hole_barrier_eV": -0.14, "interface_energy_J_per_m2": 0.81, "rough_electron_barriers_at_the_semiconductors_upper_and_lower_faces_from_the_field_in_its_middle_eV": [0.51, 0.85], "k_mesh": [6, 4, 1], "largest_force_eV_per_angstrom": 0.087, "relaxation_settled": true, "thickest_mixed_layer_angstrom": 1.2, "contact_atoms": 53, "contact_atoms_over_3.6_angstrom_from_the_semiconductors": 28, "structure_from_the_learned_potential": {"lattice_angstrom": [[4.336, 4.336, 0.0], [-8.672, 4.336, 0.0], [2.172, -0.372, 38.222]], "species": ["V", "V", "V", "V", "V", "V", "V", "V", "V", "V", "V", "V", "V", "V", "V", "V", "Ga", "Ga", "Ga", "Sb", "V", "Ga", "Sb", "Sb", "Ga", "Ga", "Ga", "Sb", "Sb", "Sb", "Ga", "Ga", "Ga", "Sb", "Sb", "Sb", "Ga", "Ga", "Ga", "Sb", "Sb", "Sb", "Ga", "Ga", "Ga", "Sb", "Sb", "Sb", "Ga", "Ga", "Ga", "Sb", "Sb", "Sb", "Ga", "Ga", "Ga", "Sb", "Sb", "Sb", "Ga", "Ga", "Ga", "Sb", "Sb", "Sb", "Sb", "Ga", "Ga", "V", "V", "V", "V", "V", "V", "V", "V", "V", "V", "V", "V", "V", "V", "V", "V", "V", "V", "V", "V", "V", "V", "V", "V", "V", "V", "V", "V", "V", "V", "V", "V", "V", "V", "V", "V"], "cartesian_positions_angstrom": [[-6.851, 4.072, -15.703], [-4.698, 6.227, -15.686], [-0.344, 4.06, -15.588], [-2.523, 1.885, -15.582], [-0.491, 6.39, -14.653], [1.629, 2.097, -14.616], [-2.68, 4.21, -14.64], [3.791, 4.236, -14.613], [-2.882, 6.634, -13.998], [-5.1, 4.46, -13.85], [-0.745, 2.317, -13.742], [1.382, 4.466, -13.648], [-7.341, 4.527, -12.781], [-5.185, 6.753, -12.756], [-3.015, 2.441, -12.68], [-0.904, 4.554, -12.642], [-3.343, 5.04, -12.118], [-1.231, 7.007, -12.014], [-1.144, 0.573, -11.966], [1.022, 2.593, -11.636], [-5.648, 5.035, -10.921], [0.671, 5.359, -10.592], [-3.923, 7.704, -10.386], [-2.34, 3.661, -10.137], [-4.68, 4.317, -8.594], [0.97, 4.414, -8.272], [3.509, 4.274, -8.125], [-4.35, 6.411, -6.854], [0.025, 2.213, -6.973], [-0.003, 6.536, -6.918], [-2.168, 2.168, -5.366], [-2.168, 6.504, -5.366], [2.168, 2.168, -5.366], [-2.168, 4.336, -3.833], [-6.504, 4.336, -3.833], [2.168, 4.336, -3.833], [4.336, 4.336, -2.3], [0.0, 4.336, -2.3], [-4.336, 4.336, -2.3], [0.0, 2.168, -0.766], [0.0, 6.504, -0.766], [-4.336, 6.504, -0.766], [-2.168, 6.504, 0.766], [2.168, 2.168, 0.766], [-2.168, 2.168, 0.766], [-6.504, 4.336, 2.3], [2.168, 4.336, 2.3], [-2.168, 4.336, 2.3], [0.0, 4.336, 3.833], [-4.336, 4.336, 3.833], [0.0, 0.0, 3.833], [0.0, 6.504, 5.366], [-4.336, 6.504, 5.366], [0.0, 2.168, 5.366], [2.214, 2.144, 6.89], [-2.223, 2.159, 6.881], [-2.158, 6.49, 6.968], [2.18, 4.328, 8.394], [-2.204, 4.264, 8.489], [-6.466, 4.384, 8.515], [0.03, 3.4, 9.716], [-0.015, 0.802, 9.845], [-4.32, 4.73, 10.108], [-4.438, 7.146, 11.427], [-0.039, 5.238, 11.689], [-4.837, 3.906, 12.793], [-0.503, 1.655, 12.92], [-2.638, 5.962, 13.129], [1.659, 3.801, 13.236], [-7.338, 4.109, 13.923], [-2.983, 1.97, 13.93], [-5.17, 6.362, 14.002], [-0.859, 4.103, 14.049], [-3.134, 4.238, 14.938], [-0.904, 6.44, 14.944], [1.227, 2.046, 15.004], [3.421, 4.246, 15.029], [-3.288, 6.634, 15.819], [-5.483, 4.459, 15.828], [1.009, 4.464, 15.864], [-1.156, 2.284, 15.866], [-3.502, 2.475, 16.819], [-7.817, 4.63, 16.848], [-1.325, 4.644, 16.836], [-5.652, 6.801, 16.857], [-1.526, 7.028, 17.769], [2.805, 4.857, 17.801], [-3.704, 4.856, 17.77], [0.63, 2.683, 17.807], [-3.889, 7.22, 18.763], [0.445, 5.047, 18.756], [-6.061, 5.049, 18.768], [-1.726, 2.879, 18.757], [2.422, 3.076, 19.73], [-1.914, 5.242, 19.684], [0.251, 0.908, 19.738], [-4.082, 3.077, 19.687], [0.068, 3.259, 20.672], [-4.28, 5.449, 20.667], [-2.096, 1.097, 20.673], [-6.454, 3.279, 20.663], [-2.286, 3.456, 21.603], [-6.644, 5.654, 21.67], [-0.116, 5.623, 21.581], [-4.485, 7.812, 21.674]]}, "structure_relaxed_in_r2scan": {"lattice_angstrom": [[4.336, 4.336, 0.0], [-8.672, 4.336, 0.0], [2.178, -0.398, 38.083]], "species": ["V", "V", "V", "V", "V", "V", "V", "V", "V", "V", "V", "V", "V", "V", "V", "V", "Ga", "Ga", "Ga", "Sb", "V", "Ga", "Sb", "Sb", "Ga", "Ga", "Ga", "Sb", "Sb", "Sb", "Ga", "Ga", "Ga", "Sb", "Sb", "Sb", "Ga", "Ga", "Ga", "Sb", "Sb", "Sb", "Ga", "Ga", "Ga", "Sb", "Sb", "Sb", "Ga", "Ga", "Ga", "Sb", "Sb", "Sb", "Ga", "Ga", "Ga", "Sb", "Sb", "Sb", "Ga", "Ga", "Ga", "Sb", "Sb", "Sb", "Sb", "Ga", "Ga", "V", "V", "V", "V", "V", "V", "V", "V", "V", "V", "V", "V", "V", "V", "V", "V", "V", "V", "V", "V", "V", "V", "V", "V", "V", "V", "V", "V", "V", "V", "V", "V", "V", "V", "V", "V"], "cartesian_positions_angstrom": [[-6.881, 4.094, -15.696], [-4.725, 6.264, -15.667], [-0.388, 4.072, -15.524], [-2.566, 1.893, -15.528], [-0.517, 6.393, -14.643], [1.622, 2.096, -14.608], [-2.714, 4.205, -14.617], [3.771, 4.232, -14.606], [-2.884, 6.614, -13.949], [-5.105, 4.409, -13.832], [-0.781, 2.293, -13.714], [1.343, 4.475, -13.604], [-7.369, 4.496, -12.83], [-5.187, 6.748, -12.816], [-3.026, 2.428, -12.684], [-0.962, 4.506, -12.669], [-3.385, 5.039, -12.045], [-1.233, 6.982, -11.945], [-1.175, 0.552, -11.911], [1.024, 2.567, -11.616], [-5.695, 5.048, -10.893], [0.564, 5.318, -10.588], [-3.905, 7.679, -10.399], [-2.299, 3.616, -10.149], [-4.652, 4.295, -8.581], [0.972, 4.445, -8.304], [3.486, 4.306, -8.087], [-4.353, 6.421, -6.867], [0.036, 2.245, -6.987], [-0.001, 6.537, -6.912], [-2.168, 2.168, -5.366], [-2.168, 6.504, -5.366], [2.168, 2.168, -5.366], [-2.168, 4.336, -3.833], [-6.504, 4.336, -3.833], [2.168, 4.336, -3.833], [4.336, 4.336, -2.3], [0.0, 4.336, -2.3], [-4.336, 4.336, -2.3], [0.0, 2.168, -0.766], [0.0, 6.504, -0.766], [-4.336, 6.504, -0.766], [-2.168, 6.504, 0.766], [2.168, 2.168, 0.766], [-2.168, 2.168, 0.766], [-6.504, 4.336, 2.3], [2.168, 4.336, 2.3], [-2.168, 4.336, 2.3], [0.0, 4.336, 3.833], [-4.336, 4.336, 3.833], [0.0, 0.0, 3.833], [0.0, 6.504, 5.366], [-4.336, 6.504, 5.366], [0.0, 2.168, 5.366], [2.213, 2.152, 6.887], [-2.223, 2.155, 6.88], [-2.156, 6.477, 6.956], [2.167, 4.328, 8.413], [-2.19, 4.259, 8.498], [-6.471, 4.37, 8.502], [0.031, 3.385, 9.755], [-0.011, 0.788, 9.847], [-4.334, 4.778, 10.088], [-4.509, 7.188, 11.463], [-0.028, 5.284, 11.672], [-4.822, 3.959, 12.8], [-0.494, 1.707, 12.964], [-2.603, 5.994, 13.06], [1.697, 3.812, 13.176], [-7.338, 4.152, 13.996], [-2.996, 2.001, 13.976], [-5.16, 6.394, 14.066], [-0.837, 4.17, 14.081], [-3.091, 4.268, 14.94], [-0.873, 6.436, 14.917], [1.258, 2.066, 15.023], [3.437, 4.258, 15.01], [-3.288, 6.653, 15.798], [-5.475, 4.488, 15.821], [1.006, 4.485, 15.86], [-1.16, 2.301, 15.874], [-3.455, 2.468, 16.812], [-7.764, 4.588, 16.849], [-1.286, 4.627, 16.815], [-5.616, 6.774, 16.84], [-1.504, 7.04, 17.702], [2.792, 4.849, 17.781], [-3.676, 4.852, 17.722], [0.615, 2.675, 17.788], [-3.883, 7.223, 18.709], [0.44, 5.047, 18.709], [-6.072, 5.049, 18.729], [-1.719, 2.875, 18.702], [2.393, 3.071, 19.701], [-1.9, 5.248, 19.61], [0.22, 0.898, 19.697], [-4.069, 3.088, 19.613], [0.055, 3.24, 20.607], [-4.269, 5.451, 20.594], [-2.105, 1.064, 20.599], [-6.466, 3.29, 20.583], [-2.283, 3.455, 21.529], [-6.663, 5.658, 21.648], [-0.126, 5.61, 21.487], [-4.515, 7.805, 21.63]]}}, {"contact_face": "(110)", "contact_strains_percent": [2.8, -3.1], "area_angstrom2": 75.2, "formula": "Ga32Sb33V85", "electron_barrier_eV": 0.41, "hole_barrier_eV": 0.13, "interface_energy_J_per_m2": 0.85, "rough_electron_barriers_at_the_semiconductors_upper_and_lower_faces_from_the_field_in_its_middle_eV": [0.27, 0.55], "k_mesh": [4, 2, 1], "largest_force_eV_per_angstrom": 0.09, "relaxation_settled": true, "thickest_mixed_layer_angstrom": 2.6, "contact_atoms": 85, "contact_atoms_over_3.6_angstrom_from_the_semiconductors": 52, "structure_from_the_learned_potential": {"lattice_angstrom": [[4.336, 4.336, 0.0], [-8.672, 8.672, 0.0], [2.018, -6.299, 38.79]], "species": ["V", "V", "V", "V", "V", "V", "V", "V", "V", "V", "V", "V", "Ga", "V", "V", "V", "V", "V", "V", "V", "V", "V", "V", "V", "Ga", "Ga", "Ga", "Sb", "Sb", "Sb", "Sb", "V", "Sb", "Ga", "Ga", "Ga", "Ga", "Sb", "Sb", "Sb", "Sb", "Ga", "Ga", "Ga", "Ga", "Sb", "Sb", "Sb", "Sb", "Ga", "Ga", "Ga", "Ga", "Sb", "Sb", "Sb", "Sb", "Ga", "Ga", "Ga", "Ga", "Sb", "Sb", "Sb", "Sb", "Ga", "Ga", "Ga", "Ga", "Sb", "Sb", "Sb", "Sb", "Ga", "Ga", "Ga", "Ga", "Sb", "Sb", "Sb", "Sb", "Ga", "V", "Sb", "V", "Sb", "Ga", "Ga", "Sb", "Ga", "V", "V", "V", "V", "V", "V", "V", "V", "V", "Sb", "V", "V", "V", "V", "V", "V", "V", "V", "V", "V", "V", "V", "V", "V", "V", "V", "V", "V", "V", "V", "V", "V", "V", "V", "V", "V", "V", "V", "V", "V", "V", "V", "V", "V", "V", "V", "V", "V", "V", "V", "V", "V", "V", "V", "V", "V", "V", "V", "V", "V"], "cartesian_positions_angstrom": [[-5.905, 7.838, -15.115], [-3.656, 10.088, -15.113], [-4.091, 12.592, -15.071], [-6.243, 10.424, -15.047], [1.716, 6.821, -14.976], [2.066, 4.278, -15.0], [-0.445, 4.668, -14.958], [-0.088, 2.127, -14.99], [-2.982, 5.045, -14.941], [-1.17, 9.7, -14.969], [-0.826, 7.188, -14.924], [-3.338, 7.535, -14.939], [-4.796, 8.99, -13.095], [-7.36, 9.307, -13.037], [-1.519, 3.6, -12.938], [-2.704, 11.155, -12.981], [0.305, 8.267, -12.847], [-5.263, 11.515, -12.894], [0.704, 5.72, -12.838], [3.178, 5.299, -12.855], [-2.224, 8.68, -12.798], [-1.915, 6.097, -12.761], [-4.49, 6.415, -12.792], [1.022, 3.182, -12.779], [-3.988, 12.537, -10.878], [-0.297, 4.478, -10.786], [-3.043, 5.05, -10.619], [-3.673, 7.866, -10.638], [-2.019, 2.329, -10.638], [-0.79, 7.295, -10.57], [-6.444, 10.2, -10.588], [2.188, 4.117, -10.561], [-1.99, 10.517, -10.516], [-4.015, 4.376, -8.389], [3.621, 4.324, -8.448], [-4.91, 8.81, -8.406], [0.772, 4.247, -8.403], [-0.002, 2.135, -6.944], [0.071, 6.45, -6.941], [-4.398, 6.574, -6.921], [-4.351, 10.926, -6.912], [-6.504, 6.504, -5.366], [2.168, 2.168, -5.366], [-2.168, 2.168, -5.366], [-2.168, 6.504, -5.366], [-6.504, 8.672, -3.833], [2.168, 4.336, -3.833], [-2.168, 4.336, -3.833], [-2.168, 8.672, -3.833], [-4.336, 4.336, -2.3], [-4.336, 8.672, -2.3], [0.0, 0.0, -2.3], [0.0, 4.336, -2.3], [-4.336, 6.504, -0.766], [-4.336, 10.84, -0.766], [0.0, 2.168, -0.766], [0.0, 6.504, -0.766], [-2.168, 2.168, 0.766], [-2.168, 6.504, 0.766], [-6.504, 6.504, 0.766], [2.168, 2.168, 0.766], [-2.168, 4.336, 2.3], [-2.168, 8.672, 2.3], [-6.504, 8.672, 2.3], [2.168, 4.336, 2.3], [0.0, 0.0, 3.833], [0.0, 4.336, 3.833], [-4.336, 4.336, 3.833], [-4.336, 8.672, 3.833], [0.0, 2.168, 5.366], [0.0, 6.504, 5.366], [-4.336, 6.504, 5.366], [-4.336, 10.84, 5.366], [-6.501, 6.531, 6.971], [2.166, 2.183, 6.861], [-2.174, 2.2, 6.954], [-2.171, 6.506, 6.893], [-2.877, 4.416, 8.382], [-6.086, 8.759, 8.398], [2.049, 4.28, 8.425], [-1.655, 8.616, 8.474], [0.434, 3.085, 10.378], [-2.112, 6.478, 10.606], [-5.003, 11.769, 10.648], [-4.775, 9.102, 10.71], [0.524, 6.159, 10.762], [-7.34, 9.31, 10.78], [-1.964, 3.892, 10.873], [-4.714, 6.494, 10.889], [-2.278, 8.958, 11.116], [-6.271, 10.589, 12.842], [-3.09, 5.263, 12.881], [-5.967, 8.149, 12.872], [-1.012, 7.386, 12.902], [-0.659, 4.941, 12.9], [1.911, 4.47, 12.922], [-3.826, 10.228, 12.915], [-4.167, 12.707, 13.015], [-3.476, 7.746, 13.039], [-0.262, 2.29, 13.112], [1.464, 7.063, 13.088], [-1.282, 9.918, 13.254], [-5.292, 11.707, 15.085], [0.469, 5.931, 15.107], [-2.774, 11.386, 15.097], [-7.448, 9.553, 15.111], [-4.955, 9.204, 15.098], [-2.041, 6.285, 15.114], [0.145, 8.46, 15.123], [-1.675, 3.781, 15.132], [0.93, 3.472, 15.179], [-4.559, 6.683, 15.167], [-2.416, 8.826, 15.187], [2.956, 5.504, 15.247], [-6.369, 10.621, 17.282], [1.94, 4.488, 17.329], [-3.497, 7.754, 17.296], [-3.859, 10.282, 17.3], [-4.191, 12.796, 17.292], [-0.223, 2.323, 17.304], [-0.607, 4.859, 17.284], [-0.963, 7.385, 17.304], [-1.329, 9.922, 17.303], [-6.024, 8.116, 17.304], [1.568, 7.039, 17.297], [-3.127, 5.22, 17.309], [-5.286, 11.713, 19.474], [3.03, 5.568, 19.46], [-2.416, 8.844, 19.454], [-2.777, 11.37, 19.472], [-7.46, 9.55, 19.472], [0.865, 3.395, 19.451], [0.49, 5.94, 19.457], [0.121, 8.473, 19.454], [-4.587, 6.673, 19.455], [-4.945, 9.202, 19.47], [-1.674, 3.766, 19.455], [-2.05, 6.31, 19.447], [-4.207, 12.803, 21.659], [-0.219, 2.299, 21.634], [-1.342, 9.932, 21.612], [-6.032, 8.117, 21.65], [-6.377, 10.633, 21.651], [1.956, 4.478, 21.635], [1.585, 7.009, 21.596], [-3.149, 5.223, 21.598], [-3.507, 7.763, 21.61], [-3.861, 10.287, 21.646], [-0.589, 4.843, 21.569], [-0.968, 7.403, 21.592]]}, "structure_relaxed_in_r2scan": {"lattice_angstrom": [[4.336, 4.336, 0.0], [-8.672, 8.672, 0.0], [2.029, -6.299, 38.659]], "species": ["V", "V", "V", "V", "V", "V", "V", "V", "V", "V", "V", "V", "Ga", "V", "V", "V", "V", "V", "V", "V", "V", "V", "V", "V", "Ga", "Ga", "Ga", "Sb", "Sb", "Sb", "Sb", "V", "Sb", "Ga", "Ga", "Ga", "Ga", "Sb", "Sb", "Sb", "Sb", "Ga", "Ga", "Ga", "Ga", "Sb", "Sb", "Sb", "Sb", "Ga", "Ga", "Ga", "Ga", "Sb", "Sb", "Sb", "Sb", "Ga", "Ga", "Ga", "Ga", "Sb", "Sb", "Sb", "Sb", "Ga", "Ga", "Ga", "Ga", "Sb", "Sb", "Sb", "Sb", "Ga", "Ga", "Ga", "Ga", "Sb", "Sb", "Sb", "Sb", "Ga", "V", "Sb", "V", "Sb", "Ga", "Ga", "Sb", "Ga", "V", "V", "V", "V", "V", "V", "V", "V", "V", "Sb", "V", "V", "V", "V", "V", "V", "V", "V", "V", "V", "V", "V", "V", "V", "V", "V", "V", "V", "V", "V", "V", "V", "V", "V", "V", "V", "V", "V", "V", "V", "V", "V", "V", "V", "V", "V", "V", "V", "V", "V", "V", "V", "V", "V", "V", "V", "V", "V", "V", "V"], "cartesian_positions_angstrom": [[-5.88, 7.78, -15.129], [-3.625, 10.048, -15.149], [-4.132, 12.588, -15.119], [-6.271, 10.436, -15.082], [1.686, 6.847, -14.953], [2.033, 4.292, -14.977], [-0.466, 4.718, -14.937], [-0.105, 2.135, -14.97], [-2.973, 5.047, -14.923], [-1.138, 9.656, -14.954], [-0.83, 7.194, -14.9], [-3.299, 7.492, -14.941], [-4.789, 8.978, -13.104], [-7.393, 9.301, -13.151], [-1.551, 3.634, -12.947], [-2.683, 11.116, -13.004], [0.312, 8.259, -12.788], [-5.282, 11.548, -12.954], [0.663, 5.746, -12.804], [3.172, 5.313, -12.861], [-2.172, 8.67, -12.75], [-1.905, 6.084, -12.747], [-4.497, 6.345, -12.743], [0.997, 3.18, -12.812], [-3.974, 12.499, -10.898], [-0.299, 4.448, -10.765], [-3.049, 5.065, -10.55], [-3.705, 7.883, -10.585], [-1.97, 2.326, -10.642], [-0.799, 7.252, -10.505], [-6.553, 10.239, -10.713], [2.182, 4.128, -10.602], [-2.035, 10.537, -10.467], [-3.894, 4.439, -8.29], [3.646, 4.305, -8.458], [-5.082, 8.777, -8.405], [0.816, 4.252, -8.387], [-0.001, 2.131, -6.951], [0.071, 6.463, -6.942], [-4.386, 6.62, -6.879], [-4.35, 10.894, -6.921], [-6.504, 6.504, -5.366], [2.168, 2.168, -5.366], [-2.168, 2.168, -5.366], [-2.168, 6.504, -5.366], [-6.504, 8.672, -3.833], [2.168, 4.336, -3.833], [-2.168, 4.336, -3.833], [-2.168, 8.672, -3.833], [-4.336, 4.336, -2.3], [-4.336, 8.672, -2.3], [0.0, 0.0, -2.3], [0.0, 4.336, -2.3], [-4.336, 6.504, -0.766], [-4.336, 10.84, -0.766], [0.0, 2.168, -0.766], [0.0, 6.504, -0.766], [-2.168, 2.168, 0.766], [-2.168, 6.504, 0.766], [-6.504, 6.504, 0.766], [2.168, 2.168, 0.766], [-2.168, 4.336, 2.3], [-2.168, 8.672, 2.3], [-6.504, 8.672, 2.3], [2.168, 4.336, 2.3], [0.0, 0.0, 3.833], [0.0, 4.336, 3.833], [-4.336, 4.336, 3.833], [-4.336, 8.672, 3.833], [0.0, 2.168, 5.366], [0.0, 6.504, 5.366], [-4.336, 6.504, 5.366], [-4.336, 10.84, 5.366], [-6.502, 6.544, 6.987], [2.16, 2.18, 6.869], [-2.167, 2.196, 6.953], [-2.173, 6.517, 6.891], [-2.835, 4.408, 8.372], [-6.05, 8.766, 8.414], [1.987, 4.276, 8.447], [-1.604, 8.607, 8.463], [0.465, 3.092, 10.464], [-2.105, 6.502, 10.622], [-4.992, 11.748, 10.624], [-4.741, 9.1, 10.738], [0.529, 6.158, 10.788], [-7.356, 9.282, 10.756], [-1.965, 3.902, 10.86], [-4.71, 6.507, 10.93], [-2.246, 9.004, 11.089], [-6.287, 10.583, 12.822], [-3.088, 5.262, 12.891], [-5.985, 8.162, 12.878], [-0.985, 7.377, 12.876], [-0.662, 4.93, 12.908], [1.901, 4.487, 12.927], [-3.827, 10.267, 12.871], [-4.163, 12.698, 13.045], [-3.433, 7.791, 12.99], [-0.268, 2.287, 13.176], [1.466, 7.092, 13.129], [-1.274, 9.923, 13.328], [-5.277, 11.684, 15.102], [0.432, 5.971, 15.161], [-2.787, 11.4, 15.043], [-7.432, 9.53, 15.13], [-4.966, 9.214, 15.053], [-2.037, 6.286, 15.086], [0.158, 8.465, 15.095], [-1.702, 3.819, 15.175], [0.94, 3.495, 15.208], [-4.521, 6.708, 15.181], [-2.43, 8.805, 15.17], [2.943, 5.494, 15.302], [-6.352, 10.594, 17.235], [1.958, 4.486, 17.308], [-3.502, 7.759, 17.243], [-3.871, 10.269, 17.234], [-4.158, 12.769, 17.243], [-0.208, 2.314, 17.286], [-0.645, 4.894, 17.29], [-0.971, 7.392, 17.277], [-1.339, 9.927, 17.286], [-6.019, 8.108, 17.239], [1.543, 7.089, 17.298], [-3.139, 5.243, 17.291], [-5.251, 11.698, 19.386], [3.079, 5.531, 19.416], [-2.433, 8.868, 19.386], [-2.786, 11.366, 19.416], [-7.442, 9.534, 19.399], [0.918, 3.371, 19.379], [0.493, 5.945, 19.414], [0.105, 8.485, 19.428], [-4.618, 6.682, 19.399], [-4.948, 9.199, 19.398], [-1.677, 3.776, 19.418], [-2.065, 6.324, 19.394], [-4.179, 12.8, 21.56], [-0.172, 2.25, 21.541], [-1.378, 9.963, 21.54], [-6.026, 8.129, 21.584], [-6.355, 10.63, 21.57], [2.022, 4.443, 21.556], [1.603, 6.984, 21.506], [-3.175, 5.245, 21.519], [-3.531, 7.78, 21.529], [-3.868, 10.297, 21.566], [-0.554, 4.798, 21.46], [-0.999, 7.413, 21.495]]}}], "notes_on_the_results": {"notes": ["at hole barriers under −0.07 eV the Fermi level is inside r²SCAN's own valence band, whose holes may hold the barrier up", "in 1 of its 4 cells the two crystals have mixed, so the interface isn't abrupt: the barrier there is that of the mixed layer found, and not of the contact's own crystal and face, and the interface energy includes the heat of that reaction, as far as this thin cell and short search let it go", "the calculated gap is 0.2 to 0.4 eV narrower than the measured one"]}, "run_times": ["structure search with the learned potential PET-MAD, 6 runs (71 to 220 atoms): 405 to 885 s each on 16 vCPUs (AMD EPYC, Intel Xeon).", "r²SCAN relaxation in our DFT code, 4 runs (71 to 150 atoms): 167 to 314 s each on 16 vCPUs (AMD EPYC, Intel Xeon).", "r²SCAN single point in our DFT code (71 atoms): 168 s on 16 vCPUs (AMD EPYC).", "r²SCAN single point in our DFT code (143 atoms): 235 s on 60 vCPUs (AMD EPYC).", "r²SCAN single point in our DFT code, 2 runs (105 to 150 atoms): 151 to 182 s each on 16 vCPUs (AMD EPYC)."]}